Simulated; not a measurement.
{"formula": "RbC4O2N2H3S", "space_group": "C2/m", "property": "Bader charges", "method": {"name": "r²SCAN, with Bader's analysis of the density", "program": "our DFT code", "known_error": "In our tests on over 100 crystals, our DFT code's and VASP's mean charges of an element differed by 0.01 e in the median, and by about 0.3 e at most, in perchlorates, where our DFT code's match a calculation with all the electrons."}, "notes": ["Sites are numbered by element in the order of the structure's list, and are given only where an element's atoms differ by 0.05 e or more.", "A Bader charge is not an oxidation state: in a salt it's usually smaller, and in an alloy it also counts how the atoms share the space.", "Our own script averages the atoms' charges, and gives any maximum of the density on a bond between two like atoms of a non-metal or metalloid to those atoms.", "The remaining notes are on the crystal's structure and ground state.", "The gap in r²SCAN is typically 20 to 30% too narrow, by our tests."], "values": {"mean_charges_e": {"Rb": 0.88, "C": 0.84, "O": -1.29, "N": -1.34, "H": 0.38, "S": -0.13}, "charges_of_unlike_sites_e": {"C1": -0.01, "C2": 0.82, "C3": 1.28, "H1": 0.07, "H2": 0.53}, "mean_basin_volumes_Å3": {"Rb": 28.3, "C": 7.7, "O": 18.1, "N": 14.1, "H": 3.6, "S": 33.9}}, "structure": {"cell": {"a": 7.691, "b": 11.765, "c": 7.581, "beta": 100.38}, "sites": [["Rb", "4g", 0, 0.2501, 0], ["C", "4i", 0.1763, 0, 0.7187], ["C", "4i", 0.2737, 0, 0.3825], ["C", "8j", 0.2075, 0.1032, 0.6396], ["O", "8j", 0.197, 0.2003, 0.7077], ["N", "8j", 0.2447, 0.4025, 0.5295], ["H", "4i", 0.1381, 0, 0.8487], ["H", "8j", 0.2258, 0.3268, 0.5931], ["S", "4i", 0.3151, 0, 0.1709]], "relaxed_in": "r²SCAN", "starting_structure": "a measured one from the Crystallography Open Database"}, "ground_state": {"method": "r²SCAN", "program": "our DFT code", "energy_above_hull_meV_per_atom": 78, "magnetic_order": "none"}, "run_times": {"this_property": ["Our DFT code, r²SCAN single point with Bader charges (26 atoms, 128 k-points): 11 s on 16 vCPUs (AMD EPYC)."]}}